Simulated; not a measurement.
{"formula": "Cs2NaNbF6", "space_group": "Fm-3m", "property": "orbital make-up of the electronic states", "method": {"name": "r²SCAN, with Löwdin's projections of the states", "program": "our DFT code", "known_error": "In our tests on 61 crystals, our DFT code and VASP agreed within 0.05 eV on a centre and 1 point on a share nine times in ten, but another choice of orbitals often changes a share by 10 to 60% of itself, and typically moves a centre by 0.1 eV, or by 0.3 for an early metal's d and 0.7 for a metal's p."}, "notes": ["Our DFT code projects the states on free atoms' orbitals, made orthogonal by Löwdin's method, and our own script averages over energy, so counts and shares are approximate.", "A shell's centre is the mean energy of the middle 80% of its filled states, over all its element's atoms, and its marks are the means around their 10% and 90% points. Its count includes its share of the bonds, so a formally empty shell has one too.", "What a shell has below the lowest energy that is counted, as in the 2s bands of N, O and F, is left out, so its count can be short.", "Energies are from the valence-band top, and states are counted down to −12 eV, or −17 for Cs 5p. A shell may have gaps between its marks, so its centre is a mean and needn't be a level. Weight in a distant band can pull a mark far out, and the centre too.", "The shares of the highest filled and the lowest empty state are means over any states that are degenerate with them. Those within 0.3 eV can differ, since a flatter band nearby can outweigh that state.", "The rest of the states lies in shells that aren't named, such as most elements' outer s, or in no orbital, as between the atoms. Most metals' empty p shells aren't projected on, so their neighbours' counts and shares take in part of that weight.", "The empty d shell of Cs isn't projected on, so the other atoms' shares take in part of that weight.", "These states are calculated without spin–orbit coupling, which would split Cs 5p.", "The remaining notes are on the crystal's structure and ground state.", "r²SCAN can choose the wrong magnetic order, or give one to a crystal that really has none."], "caution": "The crystal's structure or ground state is in some doubt; see the notes after the results.", "values": {"filled_shells": {"Cs 5p": {"electrons_per_atom": 5.9, "centre_eV": -9.53, "lower_mark_eV": -9.9, "upper_mark_eV": -7.8}, "Nb 4d": {"electrons_per_atom": 3.0, "centre_eV": -3.16, "lower_mark_eV": -8.1, "upper_mark_eV": 0.0}, "F 2p": {"electrons_per_atom": 5.7, "centre_eV": -6.4, "lower_mark_eV": -7.7, "upper_mark_eV": -5.5}}, "shares_within_0.3_eV_of_the_valence_band_top_percent": {"Nb 4d": 81, "F 2p": 16, "the rest": 3}, "shares_within_0.3_eV_of_the_conduction_band_bottom_percent": {"Nb 4d": 82, "F 2p": 14, "the rest": 4}, "shares_of_the_highest_filled_state_percent": {"Nb 4d": 81, "F 2p": 15, "the rest": 4}, "shares_of_the_lowest_empty_state_percent": {"Nb 4d": 81, "F 2p": 14, "the rest": 6}}, "structure": {"cell": {"a": 8.883}, "sites": [["Cs", "8c", 0.25, 0.25, 0.25], ["Na", "4a", 0, 0, 0], ["Nb", "4b", 0.5, 0.5, 0.5], ["F", "24e", 0.2637, 0, 0]], "relaxed_in": "r²SCAN", "starting_structure": "a calculated one from the Alexandria database"}, "ground_state": {"method": "r²SCAN", "program": "our DFT code", "energy_above_hull_meV_per_atom": 17, "magnetic_order": "antiferromagnetic", "kind_of_order_is_decided_in_this_method": false}, "notes_on_the_results": {"notes": ["The highest energy at which Cs 5p holds most of the states is −9.11 eV, and the next band begins 0.95 eV above that.", "The remaining notes are on the crystal's structure and ground state.", "The magnetic order is undecided, since the lowest states are too close to rank with confidence.", "In its magnetic order, a distortion strains the crystal by up to 1.4% and shifts atoms by up to 0.03 Å, which is averaged out in the structure that is given.", "Without a U, the gap in r²SCAN of a compound with moments on an open d shell can be several times too narrow."]}, "run_times": {"this_property": ["Our DFT code, r²SCAN single point with density of states (20 atoms, 100 k-points, 486-point k-mesh for the density of states, spin-polarised): 71 s on 16 vCPUs (Intel Xeon)."]}}